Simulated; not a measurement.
{"formula": "Rb4US5", "space_group": "I4", "property": "refractive index and optical absorption", "method": {"name": "r²SCAN+rVV10 by independent particles, moved to HSE06's gap, without excitons, local fields, phonons or spin–orbit coupling", "program": "dft", "known_error": "In our tests on 54 crystals with direct gaps over 1.2 eV, it missed the refractive index measured below the gap by 3% on average, while Abbe numbers were about a quarter too high, and absorption near the edge was often only half the measured."}, "notes": ["The onsets share the error of HSE06's gap. In our three tests on gaps that end in an empty f level, HSE06 without spin–orbit coupling lay 0 to 1.1 eV above the measured optical gap.", "Coordinates of k are in the reciprocal axes of the conventional cell.", "The remaining notes are on the crystal's structure and ground state.", "The gap in r²SCAN+rVV10 is typically 20 to 30% too narrow, by our tests.", "With spin–orbit coupling a gap in r²SCAN+rVV10 is usually too narrow, so it needn't be nearer the real one than the gap without."], "caution": "Some of these results are doubtful; see the notes after them.", "structure": {"cell": {"a": 9.97, "c": 6.416}, "sites": [["Rb", "8c", 0.0864, 0.3063, 0], ["U", "2a", 0, 0, 0.4707], ["S", "2a", 0, 0, 0.0785], ["S", "8c", 0.0838, 0.2371, 0.502]], "relaxed_in": "r²SCAN+rVV10", "starting_structure": "a calculated one from the Open Quantum Materials Database"}, "values": {"refractive_index_at_long_wavelengths": 2.07, "electronic_permittivity": 4.28, "refractive_index_at_589_nm": 2.25, "refractive_index_at_589_nm_by_polarisation": {"across c": 2.31, "along c": 2.14}, "birefringence_at_long_wavelengths": 0.126, "birefringence_at_589_nm": 0.166, "abbe_number": null, "onset_of_direct_absorption_at_1_per_μm_eV": 2.53, "onset_above_band_gap_eV": 0.32, "onset_of_direct_absorption_at_10_per_μm_eV": 2.58, "direct_absorption_at_589_nm_per_μm": 0, "efficiency_of_an_ideal_solar_cell_0.5_μm_thick_by_direct_absorption_percent": 9.6}, "ground_state": {"method": "r²SCAN+rVV10", "program": "dft", "energy_above_hull_meV_per_atom": 61, "magnetic_order": "none"}, "notes_on_the_results": {"notes": ["Every transition is moved up by 1.16 eV, which makes the least direct gap 2.31 eV, as in HSE06. The band gap in HSE06 is 2.21 eV, and without phonons nothing is absorbed between the two.", "The transition across r²SCAN+rVV10's least direct gap, at the zone-boundary point k = (1, 0, 0), is forbidden or nearly so: its Kane energy 2|p|²/m is under 0.01 eV. No transition at that point up to 3.0 eV higher has a mean Kane energy of 1 eV.", "The polarisations' onsets lie close together: their spread, from where one reaches 1 per μm to where all do, is 0.03 eV.", "Up to 9 eV, the mean ε₂, smoothed by 0.1 eV, has 6 peaks, of which the lowest in energy and the most prominent are 1.5 at 2.6 eV, 5.2 at 3.4 eV, 2.5 at 4.6 eV and 6.3 at 5.7 eV.", "The mean index rises by 0.5408 from 656 to 486 nm, for an Abbe number of 2.3, which doesn't count, since the crystal absorbs at or near those wavelengths.", "Sunlight (AM1.5G) offers 10.4 mA/cm² above the band gap of 2.21 eV, of which a film 500 nm thick on a mirror, with no reflection at its front, absorbs 5.5 by direct transitions. With only the radiative loss of a perfect absorber with that gap, a film's efficiency would be 9.6%. That is as uncertain as the absorption near the edge.", "The shift exceeds the gap that it corrects, so the strength of the absorption near the edge is uncertain. With an empty 5f shell, the real absorption can begin far under HSE06's gap. UO₃'s begins about 1 eV under it (Wei et al., Chem. Sci. 16, 6744, 2025), and uranyl salts absorb from 2.5 eV (Skrodzki et al., Sci. Rep. 8, 11629, 2018), though our HSE06 gives UO₂F₂ a gap of 5.0 eV. If p, d or f levels of uranium form a band edge, spin–orbit coupling mixes them, which can brighten a weak or forbidden transition, though not one that parity forbids. r²SCAN+rVV10 misplaces the f levels of uranium, so the transitions from or to them are unreliable.", "Spin–orbit coupling, which is left out, narrows the least direct gap by 0.40 eV, and may move the onsets by as much. The absorption at 589 nm could then be much stronger. A solar cell's efficiency could be far from this one."]}, "run_times": {"this_property": ["HSE06 single point with band energies (10 atoms, 45 k-points, bands at 4 k-points): 2.2 min on 16 vCPUs (Intel Xeon).", "r²SCAN+rVV10 single point with independent-particle optics (10 atoms, 48 k-points, 12-point k-mesh for the optics, 108 bands, k·p interpolation between the k-points): 80 s on 4 vCPUs (Intel Xeon).", "r²SCAN+rVV10 single point with independent-particle optics (10 atoms, 48 k-points, 1 k-point for the optics, 29 empty bands): 2.0 min on 4 vCPUs (Intel Xeon).", "Together these used 49 vCPU-minutes."]}}